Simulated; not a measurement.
{"material": "amorphous Hf₅₄Y₂₄Al₁₁Ti₁₁ oxide", "nominal_atomic_percent": {"Al": 3.89, "Hf": 19.12, "O": 64.6, "Ti": 3.89, "Y": 8.5}, "how_its_cells_were_made": "The learned potential PET-MAD-S 1.6 cooled 6 melts of about 99 atoms (starting temperature 4200 to 4500 K) at 92 to 99 K/ps, with its pressure corrected to DFT's, to 45% of their starting temperature, and then to 300 K in a few ps. VASP, in r²SCAN+rVV10 without spin, then relaxed each glass's atoms and volume at 0 K. Springs kept the hot anions from pairing. So fast a quench leaves more disorder than a real glass has, and the composition may really crystallise or unmix.", "cells": 6, "density": {"method": "The volume that VASP's r²SCAN+rVV10 gave after the learned potential's quench.", "known_error": "It was 4% from the measured density (root mean square) in 45 oxide glasses and dense films.", "g_per_cm3": 7.3}, "thermal_conductivity": {"method": "Calculated by the harmonic theory of Allen and Feldman, in r²SCAN+rVV10 without spin, by our plane-wave PAW DFT code. That relaxed each cell's atoms again at its volume, to 0.003 eV/Å, and found its force constants by perturbation theory, at 500 eV and Γ. They were interpolated to 4×4×4 wavevectors, with the long-ranged forces of the Born charges. A mode's diffusivity sums its couplings to the others by the heat flux, and we gave that sum's delta function a Gaussian's standard deviation of 1.1 to 1.2 meV, which is four spacings of the lower half of the modes. The modes have Bose–Einstein statistics, and the structure is frozen at every temperature. Anharmonicity, the long free paths of sound waves, any electrons' heat and a film's interfaces are left out.", "known_error": "It usually reads low, and it failed its check on films. For about 55 bulk oxide glasses at room temperature, it gave a median 0.8 of the measured value, and 0.65 to 1.1 for eight in ten. About a quarter of those were measured as diffusivities, which we multiplied by our own heat capacities. For 19 oxide and nitride films the median was 0.8 too, but that range was 0.5 to 1.6, and it predicted the changes between one laboratory's films no better than assuming none. In–Zn and In–Ga–Zn oxides read 0.45 to 0.75, and no oxide of Hf or Zr could be checked. Other temperatures are nearly unchecked, and the cold values can be much lower still, as Si₃N₄'s was at 100 K.", "numerical_tests": "In tests on three to fourteen oxide cells each, other k-points, a higher cutoff or HSE06 moved the value at 300 K by under 2%. Twice the atoms moved Al₂O₃'s by 2%, and SiO₂'s by −1 ± 8%. VASP's force constants, with our own sum, agreed within 3% in two cells.", "cautions": ["Some of these results are doubtful; see the notes after them."], "at_300_k_w_per_m_k": 0.851, "its_standard_error_over_the_cells": 0.02, "by_cell_at_300_k_w_per_m_k": {"1": 0.836, "2": 0.932, "3": 0.833, "4": 0.845, "5": 0.86, "6": 0.8}, "thermal_diffusivity_at_300_k_mm2_per_s": 0.341, "by_temperature_w_per_m_k": {"100 K": 0.409, "150 K": 0.574, "200 K": 0.697, "250 K": 0.787, "300 K": 0.851, "400 K": 0.931, "500 K": 0.976, "600 K": 1.0}, "notes_on_the_results": {"cautions": ["In cell 3, some interpolated modes away from Γ are imaginary, and are left out.", "In cell 3, halving or doubling the Gaussian changes the value at 100 K by 12%."]}}, "minimum_thermal_conductivity": {"method": "Cahill and Pohl's formula, for comparison, with the speeds of sound from Voigt's averages of VASP's r²SCAN+rVV10 elastic constants. For those a learned potential proposed how the ions follow a strain.", "known_error": "For about 75 oxides and nitrides, the value at 300 K was a median 1.0 times the measured one, and 0.7 to 1.6 for eight in ten. Such cells' Young's moduli average about a fifth under the measured ones, so the speeds are probably a tenth low.", "longitudinal_and_transverse_speeds_km_per_s": [5.24, 2.72], "at_300_k_w_per_m_k": 0.98, "at_high_temperature_w_per_m_k": 1.1}, "thermodynamics": {"method": "Our harmonic sums over the same r²SCAN+rVV10 modes of our DFT code, at constant volume.", "known_error": "They weren't checked against measurements. They leave out anharmonicity, expansion, the glass transition and the configurational entropy.", "heat_capacity_j_per_g_k": {"100 K": 0.138, "150 K": 0.211, "200 K": 0.268, "250 K": 0.311, "300 K": 0.342, "400 K": 0.382, "500 K": 0.404, "600 K": 0.418}, "vibrational_entropy_at_300_k_j_per_k_and_mole_of_atoms": 19.5, "zero_point_energy_mev_per_atom": 68.8}, "vibrations": {"method": "Our sums over the same harmonic r²SCAN+rVV10 modes and Allen–Feldman diffusivities of our DFT code, with the cells pooled. A participation ratio is 1 where all atoms share a mode's energy equally.", "known_error": "They weren't checked against measurements. In four cells of various glasses, VASP's wavenumbers agreed within about 5 cm⁻¹ (root mean square). So small a cell describes the lowest band poorly, and overstates a localised mode's participation ratio.", "columns": ["per cent of the modes", "their mean diffusivity in mm²/s", "per cent of the conductivity at 300 K", "their mean participation ratio at Γ", "per cent of the infrared intensity at Γ, by the Born charges of every cell"], "by_wavenumber_per_cm": {"0 to 50": [1.4, 1.064, 5.7, 0.16, 0.2], "50 to 100": [7.2, 0.483, 13.4, 0.21, 0.7], "100 to 150": [9.6, 0.393, 14.2, 0.26, 1.5], "150 to 200": [8.8, 0.355, 11.5, 0.32, 3.6], "200 to 250": [8.3, 0.298, 8.7, 0.38, 7.3], "250 to 300": [7.8, 0.285, 7.5, 0.39, 11.3], "300 to 350": [7.5, 0.302, 7.2, 0.38, 12.3], "350 to 400": [7.5, 0.308, 6.9, 0.37, 12.3], "400 to 450": [7.0, 0.298, 5.8, 0.35, 11.3], "450 to 500": [6.9, 0.293, 5.2, 0.34, 10.0], "500 to 550": [6.5, 0.28, 4.3, 0.31, 7.7], "550 to 600": [5.2, 0.28, 3.1, 0.29, 6.3], "600 to 650": [4.2, 0.274, 2.2, 0.29, 4.8], "650 to 700": [3.6, 0.286, 1.8, 0.27, 3.4], "700 to 750": [3.1, 0.244, 1.2, 0.21, 2.5], "750 to 800": [3.0, 0.201, 0.8, 0.17, 2.3], "800 to 850": [1.6, 0.128, 0.3, 0.1, 1.2], "850 to 900": [0.6, 0.11, 0.1, 0.04, 0.7], "900 to 950": [0.3, 0.071, 0.0, 0.02, 0.6]}}, "dielectric_response": {"method": "Perturbation theory in r²SCAN+rVV10 by our DFT code, on a shifted 2×2×2 mesh, with the ions' part from the harmonic modes at Γ. One soft mode can dominate that part in a cell, so these are medians over every cell.", "known_error": "These weren't themselves checked against measurements. In 356 oxide cells both constants were a median 2% above those of a method in VASP, whose static constant erred by about 25% against measured oxides. That one was 1.6 to 1.8 times too high for five of nine films with much La or Zr, and only 0.4 to 0.6 of the four highest measured constants, those of Nb₂O₅, SrTa₂O₆, LaLuO₃ and a bismuth borate.", "electronic_dielectric_constant": 4.17, "static_dielectric_constant": 18.4, "mean_born_charges_e": {"Al": 3.0, "Hf": 4.92, "O": -2.42, "Ti": 4.61, "Y": 3.9}}, "run_times": ["r²SCAN+rVV10 relaxation, perturbation theory with a field and Allen–Feldman sums in our DFT code, 6 runs (99 to 101 atoms): 586 to 771 s each on 16 vCPUs (AMD EPYC)."]}